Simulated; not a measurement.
{"formula": "SrTe2F10", "space_group": "C2/c", "property": "point defect", "of": {"defect": "Li on Sr's site"}, "method": {"name": "r²SCAN+rVV10 supercell at one k-point, searched from several starting structures in PBEsol, corrected for its size, and set against HSE06's band edges", "program": "VASP 6.6.1, with our DFT code for the band edges and the permittivity, and pydefect 0.10.1 for the correction", "known_error": "Twenty-four acceptors' levels were 0.26 eV from measured ones on average, and mostly too deep; formation energies were 0.5 eV off for Schottky and Frenkel pairs, nearly all in halides, and a like calculation of neutral oxygen vacancies was 0.8 eV off."}, "notes": ["Charges from +1 to −1 were calculated, in a supercell of 78 atoms whose images lie 9.8 Å apart. There, at one mean-value k-point, away from Γ, VASP relaxed nine defect structures with PBEsol, and then, with r²SCAN+rVV10, the best at each charge that the defect held. A relaxation stops, often at its first step in the second functional, once it is predicted to gain under 4 meV more in the first or 8 meV in the second, and that gain is counted. One that runs out of steps may have up to 50 meV left. The size correction (after Kumagai and Oba) uses a static permittivity of 7.6 to 13.2 by axis.", "Only the nearest neighbours are listed, so longer bonds may be left out.", "The remaining notes are on the crystal's structure and ground state.", "The gap of a halide in r²SCAN+rVV10 is typically 25 to 35% too narrow, by our tests."], "caution": "Some of these results are doubtful; see the notes after them.", "values": {"stable_charges": null, "transition_levels": null, "formation_energy_with_fermi_level_at_valence_band_top_eV": null, "formation_energy_with_fermi_level_in_mid_gap_eV": null}, "structure": {"cell": {"a": 16.938, "b": 4.642, "c": 9.758, "beta": 110.91}, "sites": [["Sr", "4e", 0, 0.0509, 0.25], ["Te", "8f", 0.1578, 0.4648, 0.5598], ["F", "8f", 0.0587, 0.251, 0.5502], ["F", "8f", 0.0692, 0.4181, 0.8636], ["F", "8f", 0.1055, 0.2657, 0.1567], ["F", "8f", 0.1653, 0.1006, 0.4532], ["F", "8f", 0.2019, 0.2629, 0.7459]], "relaxed_in": "r²SCAN+rVV10", "starting_structure": "a calculated one from the Open Quantum Materials Database"}, "ground_state": {"method": "r²SCAN+rVV10", "program": "our DFT code", "energy_above_hull_meV_per_atom": 0, "magnetic_order": "none"}, "notes_on_the_results": {"notes": ["The band edges are HSE06's, by our DFT code, 6.6 eV apart. Aligned by the mean electrostatic potential, HSE06's valence-band top lies 0.64 eV below r²SCAN+rVV10's, and its conduction-band bottom 0.41 eV above r²SCAN+rVV10's, whose gap is 5.51 eV with the supercell's settings. These values leave out spin–orbit coupling, which narrows the ground state's gap by 0.10 eV. Unless it is said below, a deep level stays put while those edges move, so its depth changes by that edge's shift.", "The defect's levels aren't settled, since at a charge of +1 the whole cell rearranged. Started from the same rearrangement, the perfect supercell gains nothing that matters in PBEsol, so the rearrangement is the defect's own, and reaches too far for this cell.", "The study goes on without counting those runs of the defect, so none of the numbers below is settled. That leaves no calculated state at a charge of +1, though one there may be stable. It may lie far lower, so any formation energy below may be far too high, and any charge beyond those that were calculated is a guess. As the Fermi level rises through the gap, the defect's charge goes from 0 to −1. (0/−1) lies 1.79 eV above the valence-band top and 4.77 eV below the conduction-band bottom: its hole traps itself on and around one Te (one with 5 F neighbours). That comes from the closed shell's own orbital, counted from the band edge, which avoids the self-interaction that spreads such a carrier. This level moves with that edge, so HSE06's shift is no part of its depth. In our tests a carrier that spreads this far over its neighbours came out 0.2 to 0.3 eV too deep in a cell of the usual size.", "At a charge of −1, it has 6 F at 1.87 to 2.86 Å, where Sr had 12 F at 2.49 to 2.89 Å (of which 6 F are now 3.19 to 3.83 Å away), and lies 1.3 Å off the site. At a charge of 0 the defect has the trapped hole. 37% of its orbital is on one Te, with 51% in all on four F nearby. The Te's 5 bonds to F, of 1.93 to 2.02 Å, shorten by between 0.05 and 0.10 Å. At one F, the angle between its two bonds closes from 108° to 97°. Farther out, one Li at 5.14 Å moves most, by 2.47 Å.", "Formation energy, not settled: −0.11 eV with the Fermi level in mid-gap (1.39 eV at the valence-band top and −3.38 eV at the conduction-band bottom), under the conditions of growth that favour the defect most, with chemical potentials, counted from the elements at 0 K, of −4.45 eV for Li and −9.12 eV for Sr, in equilibrium with solid TeF₄ from the Materials Project, solid TeF₆ from the Materials Project and solid LiTeF₅ (structure by analogy). Where the energy is below zero, the defect would form until it had moved the Fermi level.", "At a charge of 0 the defect can capture an electron from the conduction-band bottom, which frees 4.77 eV. Its luminescence isn't settled, since its levels aren't, so these numbers are only for information. The atoms then rearrange, by 11.3 amu^½ Å in mass-weighted distance, and give 1.57 eV to phonons, so the emission peaks at 3.20 eV. Of that relaxation, 0.47 eV is the correction for the cell's size, mostly for the ions' polarisation beyond it. The motion and its forces are only those within the cell. An atom moves by 1.5 Å or more, so that distance is too long if a like site lies nearer. By the forces that set off that motion, the phonons' mean energy is 61 meV, and so the Huang–Rhys factor is 26. That makes the band 0.73 eV wide at half its height in the cold, and 0.80 eV at 300 K. The two states' parabolas cross 1.6 eV up, which is the classical barrier to capture without light. Any error in HSE06's gap passes into these energies.", "At a charge of +1 at least one starting structure didn't settle, or rearranged the whole cell, and is left out.", "These further numbers aren't settled. A state at a charge of +1 isn't counted, since the whole cell rearranged. If it is counted, then by r²SCAN+rVV10's own states, at +1, 0 and −1, without the trapped one, (+1/−1) lies 1.56 eV above the valence-band top."]}, "run_times": {"this_property": ["Our DFT code, r²SCAN single point (26 atoms, 36 k-points): 19 s on 4 vCPUs (AMD EPYC).", "Our DFT code, r²SCAN single point (26 atoms, 108 k-points): 11 s on 16 vCPUs (AMD EPYC).", "Our DFT code, r²SCAN single point with band energies, 3 runs (26 atoms, 36 k-points): from 8 s (bands at 15 k-points) to 17 s (bands at 33 k-points) on 16 vCPUs (AMD EPYC), summing to 38 s.", "Our DFT code, HSE06 single point with band energies (26 atoms, 16 k-points, bands at 4 k-points): 89 s on 16 vCPUs (AMD EPYC).", "Our DFT code, r²SCAN single point with band energies (26 atoms, 60 k-points, bands at 4 k-points): 8 s on 16 vCPUs (AMD EPYC).", "Our DFT code, r²SCAN DFPT Γ-point phonons, permittivity and Born charges with their ground state (26 atoms, 36 k-points, further k-points of its own for the field's response): 61 s on 16 vCPUs (AMD EPYC).", "pydefect, finite-size charge corrections, 25 runs: 2 to 5 s each on 4 vCPUs, summing to 72 s.", "Its runs, timed or not, include those on the perfect crystal, and any on an element, but not those behind its hull of competing phases."]}}